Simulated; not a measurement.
{"formula": "GaNb4Se4S4", "space_group": "F-43m", "property": "magnetic ordering temperature, exchange couplings and magnons", "method": {"name": "r²SCAN linear response, with a classical Monte Carlo", "program": "The DFT code and UppASD 6.0.2"}, "notes": ["The spins are turned slightly, with all the electrons free to relax, and the energy is mapped on E = −Σ J e·e over pairs of unit vectors, so a positive J favours parallel spins.", "The response is on a k-mesh of 343 points, with 142 empty bands and a smearing of 0.1 eV.", "The Curie–Weiss temperature is much rougher than an ordering temperature, and can have the wrong sign where couplings compete.", "A coupling's neighbours are the number of such pairs that an atom of its first site has, on average."], "caution": "Some of these results are doubtful; see the notes after them.", "values": {"curie_temperature_K": 3.4, "mean_field_temperature_K": 23, "curie_weiss_temperature_K": 23, "model_keeps_the_order": true, "magnon_bandwidth_meV": null, "mean_spins_with_what_they_induce_μB": {"Nb": 0.21}, "chief_couplings": [{"pair": "Nb–Nb", "distance_Å": 2.98, "neighbours": 3, "J_meV": 1.84}, {"pair": "Nb–Nb", "distance_Å": 4.36, "neighbours": 3, "J_meV": 0.19}, {"pair": "Nb–Nb", "distance_Å": 6.39, "neighbours": 12, "J_meV": -0.06}, {"pair": "Nb–Nb", "distance_Å": 7.33, "neighbours": 6, "J_meV": 0.14}, {"pair": "Nb–Nb", "distance_Å": 7.33, "neighbours": 6, "J_meV": -0.09}, {"pair": "Nb–Nb", "distance_Å": 7.91, "neighbours": 6, "J_meV": -0.06}, {"pair": "Nb–Nb", "distance_Å": 10.31, "neighbours": 3, "J_meV": 0.21}]}, "structure": {"cell": {"a": 10.371}, "sites": [["Ga", "4a", 0, 0, 0], ["Nb", "16e", 0.3985, 0.3985, 0.3985], ["Se", "16e", 0.1339, 0.1339, 0.1339], ["S", "16e", 0.6282, 0.6282, 0.6282]], "relaxed_in": "r²SCAN", "starting_structure": "a calculated one from the Open Quantum Materials Database"}, "ground_state": {"method": "r²SCAN", "program": "dft", "energy_above_hull_meV_per_atom": 18, "magnetic_order": "ferromagnetic", "kind_of_order_is_decided_in_this_method": false}, "notes_on_the_results": {"notes": ["No d or f shell in it has a moment of over 0.25 μB, so the model takes the atoms with the largest moments for its spins. Such moments needn't act as rigid spins, so its temperatures may be far off.", "In this calculation it is a metal.", "All of one atom's couplings add up to: Nb +5.88 meV. The model fades them out between 7 and 14 Å, and each sum is of the faded ones, though the chief couplings are given whole.", "This order isn't quite stable in the model, but cooling it in UppASD finds nothing that is lower by a thousandth of its energy.", "Moments this small change their size as they turn, which the model leaves out, so the temperatures may be wrong by a factor of two or more.", "Since this order isn't stable in the model, it has no magnons.", "The remaining notes are on the crystal's structure and ground state.", "The magnetic order is undecided, since the lowest states are too close to rank with confidence. DFT often gives a metal weak moments that the real one lacks, so this one's may not be real.", "The ground state's Fermi level lies about 0.3 eV above a gap of about 0.3 eV, with 1 electron between them for every 13 atoms."]}, "run_times": {"this_property": ["r²SCAN single point (13 atoms, 4×4×4 k-mesh, spin-polarised, light settings): 11 s on 4 vCPUs (AMD EPYC).", "r²SCAN single point with exchange couplings (13 atoms, 7×7×7 k-mesh, spin-polarised): 11 min on 16 vCPUs (AMD EPYC).", "UppASD, classical Heisenberg Monte Carlo temperature scan with the model's ground state (4 spins and 348 couplings per cell, supercells of some thousands of spins): 33 s on 16 vCPUs (AMD EPYC).", "Together these used 3.1 vCPU-hours."]}}